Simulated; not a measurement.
{"formula": "CmBr2", "space_group": "P6_3/mmc", "property": "electric field gradients and quadrupole couplings", "method": {"name": "r²SCAN+rVV10", "program": "dft", "known_error": "In our tests on 74 crystals, none a known magnet or with a U, 83 quadrupole couplings lay typically 10% from the measured ones, but small ones can be far off, and in four salts with nearly degenerate d orbitals Fe's Mössbauer splittings were mostly 1.6 to 3 times too large."}, "notes": ["The gradients are for atoms at rest. Vzz is the tensor's principal value of largest size. A coupling is the size of eQVzz/h, for the isotope's tabulated quadrupole moment Q (Stone, IAEA, INDC(NDS)-0833, 2021).", "Spin–orbit coupling is left out, which can move the gradients at and beside Cm. In our tests it moved some heavy elements' by next to nothing, and Bi's in Bi₂Se₃ by over half.", "The gradients are those of the magnetic state, whose order, uneven filling of the orbitals or slight distortion can give a site a gradient or an asymmetry that the structure's symmetry forbids. Where it makes a site's atoms differ, the largest is given. An NQR line leaves out the hyperfine field of that order, which would split it.", "The remaining notes are on the crystal's structure and ground state.", "Nearly all the compounds of Cm from which the hull is built are copies of like elements' compounds, so a missing competing phase is likelier than usual.", "r²SCAN+rVV10 can choose the wrong magnetic order, or give one to a crystal that really has none."], "caution": "The crystal's structure or ground state is in some doubt; see the notes after the results.", "structure": {"cell": {"a": 3.877, "c": 13.989}, "sites": [["Cm", "2b", 0, 0, 0.25], ["Br", "4f", "1/3", "2/3", 0.1119]], "relaxed_in": "r²SCAN+rVV10", "starting_structure": "a guess, made by putting other elements into another crystal's structure, with its cell estimated from like compounds, by learned potentials and a fit to DFT's volumes"}, "values": {"sites": {"Cm": {"Vzz_1e21_V_per_m2": null}, "Br": {"Vzz_1e21_V_per_m2": 2.7, "asymmetry": 0.0, "Vzz_axis": "along c", "isotope": "79Br", "quadrupole_coupling_size_MHz": 20.1, "highest_NQR_line_MHz": 10.1}}}, "ground_state": {"method": "r²SCAN+rVV10", "program": "dft", "energy_above_hull_meV_per_atom": 0, "magnetic_order": "antiferromagnetic", "kind_of_order_is_decided_in_this_method": false}, "notes_on_the_results": {"notes": ["In 10²¹ V/m², Vzz comes out as −3.92 (asymmetry 0.00) at Cm. That isn't given as a value, since the f shell may be partly filled, and this calculation can't be relied on for which of its orbitals are filled.", "By Löwdin's projections, Br's p orbital along the axis of Vzz holds 1.75 electrons, and the two across it 1.76 each on average. These counts move charge from anions to cations, so they compare only between sites with like neighbours, and to about 0.03 electron. In our tests an imbalance of under 0.2 electron followed the gradient poorly.", "The remaining notes are on the crystal's structure and ground state.", "The magnetic order is undecided, since the lowest states are too close to rank with confidence.", "The gap depends on the order: in r²SCAN+rVV10 and on the same k-points, another state, with a net moment of 8.0 μB per formula unit, has a gap that is 0.24 eV narrower.", "In r²SCAN+rVV10, a gap as narrow as this crystal's is often half the real one, or less."]}, "run_times": {"this_property": ["r²SCAN+rVV10 single point with electric field gradients (6 atoms, 300 k-points, spin-polarised): 68 s on 4 vCPUs (Intel Xeon).", "r²SCAN+rVV10 single point (6 atoms, 300 k-points, spin-polarised): 69 s on 4 vCPUs (Intel Xeon).", "Together these used 9.1 vCPU-minutes."]}}